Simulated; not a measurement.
{"formula": "Ti2V4Zn3N3", "space_group": "C2/c", "property": "electric field gradients and quadrupole couplings", "method": {"name": "r²SCAN", "program": "dft", "known_error": "In our tests on 74 crystals, 83 quadrupole couplings of various elements lay typically 10% from the measured ones, and within 25% four times in five, though small ones can be far off."}, "notes": ["The gradients are for atoms at rest. Vzz is the tensor's principal value of largest size. A coupling is the size of eQVzz/h, for the isotope's tabulated quadrupole moment Q (Stone, IAEA, INDC(NDS)-0833, 2021). A site's number counts its element's sites in the structure's order."], "caution": "Some of these results are doubtful; see the notes after them.", "values": {"sites": {"Ti": {"Vzz_1e21_V_per_m2": 2.05, "asymmetry": 0.23, "isotope": "49Ti", "quadrupole_coupling_size_MHz": 12.2, "highest_NQR_line_MHz": 2.61}, "V1": {"Vzz_1e21_V_per_m2": 0.57, "asymmetry": 0.98, "isotope": "51V", "quadrupole_coupling_size_MHz": 0.712, "highest_NQR_line_MHz": 0.137}, "V2": {"Vzz_1e21_V_per_m2": -0.51, "asymmetry": 0.8, "Vzz_axis": "towards a neighbouring N", "isotope": "51V", "quadrupole_coupling_size_MHz": 0.643, "highest_NQR_line_MHz": 0.128}, "Zn1": {"Vzz_1e21_V_per_m2": -5.99, "asymmetry": 0.63, "isotope": "67Zn", "quadrupole_coupling_size_MHz": 17.7, "highest_NQR_line_MHz": 4.97}, "Zn2": {"Vzz_1e21_V_per_m2": -6.22, "asymmetry": 0.59, "isotope": "67Zn", "quadrupole_coupling_size_MHz": 18.4, "highest_NQR_line_MHz": 5.2}, "N1": {"Vzz_1e21_V_per_m2": 1.18, "asymmetry": 0.24, "isotope": "14N", "quadrupole_coupling_size_MHz": 0.584, "highest_NQR_line_MHz": 0.472}, "N2": {"Vzz_1e21_V_per_m2": -0.71, "asymmetry": 0.92, "isotope": "14N", "quadrupole_coupling_size_MHz": 0.351, "highest_NQR_line_MHz": 0.344}}}, "structure": {"cell": {"a": 8.731, "b": 5.048, "c": 13.203, "beta": 102.68}, "sites": [["Ti", "8f", 0.0477, 0.0817, 0.8978], ["V", "8f", 0.1085, 0.4136, 0.0776], ["V", "8f", 0.2263, 0.4179, 0.4225], ["Zn", "4e", 0, 0.4746, 0.25], ["Zn", "8f", 0.2215, 0.1381, 0.2504], ["N", "4c", 0.25, 0.25, 0], ["N", "8f", 0.0809, 0.2426, 0.5]], "relaxed_in": "r²SCAN", "starting_structure": "a calculated one from the Open Quantum Materials Database"}, "ground_state": {"method": "r²SCAN", "program": "dft", "energy_above_hull_meV_per_atom": 75, "magnetic_order": "none"}, "notes_on_the_results": {"notes": ["By Löwdin's projections, V1's d orbitals hold 3.99 electrons, and dxy + dx²−y² − (dxz + dyz)/2 − dz² is +0.06, with z along the axis of Vzz; V2's d orbitals hold 3.99 electrons, and dxy + dx²−y² − (dxz + dyz)/2 − dz² is −0.08, with z along the axis of Vzz. These counts move charge from anions to cations, so they compare only between sites with like neighbours, and to about 0.03 electron. A positive imbalance makes Vzz more positive, but uneven p orbitals, which aren't counted, often outweigh it.", "At Ti, Zn1, Zn2, N1 and N2, a coarser mesh of k-points may change the gradient by up to a quarter, or by 0.04 × 10²¹ V/m² where it is small.", "Where the asymmetry is near 1, Vzz's sign and axis say little."]}, "run_times": {"this_property": ["r²SCAN single point with electric field gradients, 2 runs (24 atoms): 39 s (300 k-points) and 90 s (672 k-points) on 16 vCPUs (Intel Xeon).", "r²SCAN single point (24 atoms, 300 k-points): 81 s on 16 vCPUs (Intel Xeon).", "Together these used 56 vCPU-minutes."]}}